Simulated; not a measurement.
{"formula": "CuMnNpS4", "space_group": "Imma", "property": "band gap", "method": {"name": "HSE06, without phonons or spin–orbit coupling", "program": "dft"}, "notes": ["HSE06 exaggerates a metal's splitting of the spins, and can make a half-metal of one that really has no such gap, or no moments.", "The calculation keeps the crystal's symmetry, so it could miss a gap that needs orbitals or charges to order, or atoms to pair.", "The remaining notes are on the crystal's structure and ground state.", "A partly filled 5f shell has several states in r²SCAN, and a calculation can end in one that is up to 0.1 eV per atom above the lowest, with another gap and another ranking of the magnetic orders.", "The ground state's moments on neptunium are the spins alone, without the orbital moments that spin–orbit coupling brings. The real moments on neptunium, and their order, may be quite different, or they may vanish.", "r²SCAN puts the filled 5f levels of neptunium too high and the empty ones too low, which can close a gap, and then makes its magnetic order unreliable.", "Without a U, r²SCAN can turn an insulating sulfide or selenide with moments into a metal, as r²SCAN did GaV₄S₈ in our tests, though most such metals had no gap in HSE06 either.", "r²SCAN can give a metal moments that are too large, or that the real one lacks, and can choose the wrong order."], "caution": "Some of these results are doubtful; see the notes after them.", "values": {"band_gap_eV": 0.0, "gap_of_one_spin_eV": 2.18}, "structure": {"cell": {"a": 7.431, "b": 7.723, "c": 10.034}, "sites": [["Cu", "4e", 0, 0.25, 0.6354], ["Mn", "4c", 0.25, 0.25, 0.25], ["Np", "4a", 0, 0, 0], ["S", "8h", 0, 0.0207, 0.2613], ["S", "8i", 0.2472, 0.25, 0.4925]], "relaxed_in": "r²SCAN", "starting_structure": "a calculated one from the Alexandria database"}, "ground_state": {"method": "r²SCAN", "program": "dft", "energy_above_hull_meV_per_atom": 70, "band_gap_eV": 0.0, "band_gap_with_spin_orbit_eV": 0.0, "magnetic_order": "ferromagnetic"}, "notes_on_the_results": {"notes": ["The valence and conduction bands overlap, by at least 0.05 eV.", "It is a half-metal in HSE06: the minority spin has a gap of 2.18 eV, with the Fermi level about 0.8 eV above the gap's lower edge.", "HSE06's state is the lower of two that were found with the d or f orbitals filled differently, by 17 meV per atom.", "In r²SCAN it is a half-metal too."], "on_the_method": {"known_error": "In our tests HSE06 and r²SCAN disagreed on which magnets are half-metals, as on Co₂MnSi and Co₂FeSi, and we have no test of one spin's gap against measurement."}}, "run_times": {"this_property": ["HSE06 single point with band energies (14 atoms, 4×4×4 k-mesh, bands at 9 k-points, spin-polarised): 14 min on 16 vCPUs (AMD EPYC).", "HSE06 single point with band energies (14 atoms, 4×4×4 k-mesh, bands at 9 k-points, spin-polarised): 6.0 min on 32 vCPUs (Intel Xeon).", "PBEsol+U single point, 3 runs (14 atoms, 2×2×2 k-mesh, spin-polarised): 7 to 15 s each on 4 vCPUs (AMD EPYC), summing to 35 s.", "PBEsol+U search for the lowest filling of the orbitals (14 atoms, 2×2×2 k-mesh, spin-polarised, light settings): 91 s on 4 vCPUs (AMD EPYC).", "HSE06 single point with band energies, with its SCF unconverged, 4 runs (14 atoms, 4×4×4 k-mesh, bands at 9 k-points, spin-polarised): 66 s to 1.8 min each on 32 vCPUs (AMD EPYC), summing to 5.5 min.", "Together these used 10 vCPU-hours."]}}